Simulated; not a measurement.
{"formula": "MgRhGa2", "space_group": "Cmcm", "property": "Bader charges", "method": {"name": "r²SCAN, with Bader's analysis of the density", "program": "our DFT code", "known_error": "In our tests on over 100 crystals, our DFT code's and VASP's mean charges of an element differed by 0.01 e in the median, and by about 0.3 e at most, in perchlorates, where our DFT code's match a calculation with all the electrons."}, "notes": ["A Bader charge is not an oxidation state: in a salt it's usually smaller, and in an alloy it also counts how the atoms share the space.", "Our own script averages the atoms' charges, and gives any maximum of the density on a bond between two like atoms of a non-metal or metalloid to those atoms.", "Electrons between the atoms, as in an electride, count as an atom's unless the density has a maximum there."], "caution": "The crystal's structure or ground state is in some doubt; see the notes after the results.", "values": {"mean_charges_e": {"Mg": 1.59, "Rh": -1.41, "Ga": -0.09}, "mean_basin_volumes_Å3": {"Mg": 5.9, "Rh": 22.1, "Ga": 17.5}}, "structure": {"cell": {"a": 3.118, "b": 9.789, "c": 8.272}, "sites": [["Mg", "4c", 0, 0.0435, 0.25], ["Rh", "4c", 0, 0.7679, 0.25], ["Ga", "8f", 0, 0.3619, 0.0312]], "relaxed_in": "r²SCAN", "starting_structure": "a calculated one from the Alexandria database"}, "ground_state": {"method": "r²SCAN", "program": "our DFT code", "energy_above_hull_meV_per_atom": 44, "magnetic_order": "none"}, "notes_on_the_results": {"notes": ["The remaining notes are on the crystal's structure and ground state.", "The crystal's relaxation moved far from the starting structure.", "The crystal lies 44 meV per atom above another structure of this formula, one built by analogy with a form of MgCoGa₂, in space group P2_1/c."]}, "run_times": {"this_property": ["Our DFT code, r²SCAN single point with Bader charges (8 atoms, 800 k-points): 50 s on 4 vCPUs (Intel Xeon)."]}}